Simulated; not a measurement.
{"material": "amorphous As₁₂Te₅₀Se₃₈", "nominal_atomic_percent": {"As": 12.0, "Se": 38.0, "Te": 50.0}, "how_its_cells_were_made": "A learned potential (a NEP) cooled 6 melts of about 100 atoms (starting temperature 1200 K) at 0.7 K/ps, under 0.3 GPa, and another, PET-MAD, annealed them. VASP, in r²SCAN+rVV10 without spin, then relaxed each glass's atoms and volume at 0 K. The melts were cooled under a load, which was chosen to bring six trial glasses near their measured densities. So fast a quench leaves more disorder than a real glass has, and the composition may really crystallise or unmix.", "cells": 6, "density": {"method": "The volume that VASP's r²SCAN+rVV10 gave after the learned potential's quench.", "known_error": "It was about 4% under the measured density in 32 chalcogenide glasses and films.", "g_per_cm3": 5.18}, "thermal_conductivity": {"method": "Calculated by the harmonic theory of Allen and Feldman, in r²SCAN+rVV10 without spin, by our plane-wave PAW DFT code. That relaxed each cell's atoms again at its volume, to 0.003 eV/Å, and found its force constants by perturbation theory, at 300 eV and Γ. They were interpolated to 4×4×4 wavevectors, with the long-ranged forces of the Born charges. Those forces are left out in cells 1, 2, 4 and 5, where the filled and empty levels at that k-point, which may be a defect's, lie within 0.5 eV, and the levels there are smeared by 0.05 eV. A mode's diffusivity sums its couplings to the others by the heat flux, and we gave that sum's delta function a Gaussian's standard deviation of 0.28 to 0.3 meV, which is four spacings of the lower half of the modes. The modes have Bose–Einstein statistics, and the structure is frozen at every temperature. Anharmonicity, the long free paths of sound waves, any electrons' heat and a film's interfaces are left out.", "known_error": "It usually reads low, and it failed its check on changes. For about 35 chalcogenide glasses and films at room temperature, it gave a median of about 0.75 of the measured value, and 0.6 to 1.15 for eight in ten. Most bulk selenides read about 0.7, as did Ge₂Sb₂Te₅, the best-measured film, while one laboratory's films and two Te-rich glasses mostly read high. It followed the changes among bulk Ge–Ga–Se glasses, but among like tellurides it did worse than assuming none. Other temperatures are unchecked, and many such glasses soften or crystallise below 600 K.", "numerical_tests": "In tests on about ten chalcogenide cells, another k-point moved the value at 300 K by up to 4%, and the recommended 500 eV by about 1% at most. Leaving out the Born charges' forces lowered it by 2 to 6%. VASP's force constants, with our own sum, gave 7% more in one cell. Twice the atoms moved GeSe₂'s by −1 ± 3%.", "cautions": ["Some of these results are doubtful; see the notes after them."], "at_300_k_w_per_m_k": 0.136, "its_standard_error_over_the_cells": 0.002, "by_cell_at_300_k_w_per_m_k": {"1": 0.138, "2": 0.135, "3": 0.137, "4": 0.134, "5": 0.131, "6": 0.142}, "thermal_diffusivity_at_300_k_mm2_per_s": 0.112, "by_temperature_w_per_m_k": {"100 K": 0.129, "150 K": 0.133, "200 K": 0.135, "250 K": 0.136, "300 K": 0.136, "400 K": 0.137, "500 K": 0.137, "600 K": 0.137}, "notes_on_the_results": {"cautions": ["In cells 1 and 4, some interpolated modes away from Γ are imaginary, and are left out."]}}, "minimum_thermal_conductivity": {"method": "Cahill and Pohl's formula, for comparison, with the speeds of sound from Voigt's averages of VASP's r²SCAN+rVV10 elastic constants. For those a learned potential proposed how the ions follow a strain.", "known_error": "It reads high. For about 35 chalcogenides, the value at 300 K was a median 1.3 times the measured one, and 1.1 to 2.1 for eight in ten. Such cells' Young's moduli average about 14% under the measured ones, so the speeds are probably a little low.", "longitudinal_and_transverse_speeds_km_per_s": [2.13, 1.11], "at_300_k_w_per_m_k": 0.23, "at_high_temperature_w_per_m_k": 0.24}, "thermodynamics": {"method": "Our harmonic sums over the same r²SCAN+rVV10 modes of our DFT code, at constant volume.", "known_error": "They weren't checked against measurements. They leave out anharmonicity, expansion, the glass transition and the configurational entropy.", "heat_capacity_j_per_g_k": {"100 K": 0.193, "150 K": 0.216, "200 K": 0.227, "250 K": 0.232, "300 K": 0.235, "400 K": 0.238, "500 K": 0.24, "600 K": 0.241}, "vibrational_entropy_at_300_k_j_per_k_and_mole_of_atoms": 47.8, "zero_point_energy_mev_per_atom": 20.1}, "vibrations": {"method": "Our sums over the same harmonic r²SCAN+rVV10 modes and Allen–Feldman diffusivities of our DFT code, with the cells pooled. A participation ratio is 1 where all atoms share a mode's energy equally.", "known_error": "They weren't checked against measurements. In four cells of various glasses, VASP's wavenumbers agreed within about 5 cm⁻¹ (root mean square). So small a cell describes the lowest band poorly, and overstates a localised mode's participation ratio.", "columns": ["per cent of the modes", "their mean diffusivity in mm²/s", "per cent of the conductivity at 300 K", "their mean participation ratio at Γ", "per cent of the infrared intensity at Γ, by the Born charges of cells 3 and 6"], "by_wavenumber_per_cm": {"0 to 20": [3.9, 0.398, 14.5, 0.42, 0.8], "20 to 40": [12.5, 0.253, 29.2, 0.49, 5.1], "40 to 60": [14.7, 0.174, 23.5, 0.48, 7.4], "60 to 80": [13.9, 0.124, 15.8, 0.43, 11.5], "80 to 100": [11.2, 0.086, 8.8, 0.34, 11.7], "100 to 120": [7.2, 0.049, 3.2, 0.23, 11.9], "120 to 140": [4.9, 0.03, 1.3, 0.14, 9.3], "140 to 160": [5.6, 0.022, 1.1, 0.1, 9.0], "160 to 180": [6.1, 0.018, 1.0, 0.1, 6.2], "180 to 200": [5.5, 0.015, 0.7, 0.09, 9.6], "200 to 220": [5.2, 0.013, 0.6, 0.08, 6.0], "220 to 240": [4.6, 0.007, 0.3, 0.06, 6.1], "240 to 260": [2.9, 0.004, 0.1, 0.05, 4.0], "260 to 280": [1.7, 0.002, 0.0, 0.04, 1.4]}}, "run_times": ["r²SCAN+rVV10 relaxation, perturbation theory and Allen–Feldman sums in our DFT code, 4 runs (100 atoms): 2,920 to 3,431 s each on 16 vCPUs (AMD EPYC).", "r²SCAN+rVV10 relaxation, perturbation theory with a field and Allen–Feldman sums in our DFT code, 2 runs (100 atoms): 3,493 to 4,097 s each on 16 vCPUs (AMD EPYC)."]}